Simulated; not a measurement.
{"title": "AsH₃(g) → AsH₂* + H*, at the two atoms of one dimer (bare As and bare As) on AlAs(001)-c(4×4)β", "sort": "dissociative adsorption", "process": "epitaxy on AlAs from the vapour, or its doping, pretreatment or contamination", "equation": "AsH₃(g) → AsH₂* + H*", "surface": "AlAs(001)-c(4×4)β: blocks of three As dimers on a whole layer of As. It is clean. The site is the two atoms of one dimer (As and As), which are bare. That dimer is the middle one of its block. In the equation, * marks a group on the surface.", "molecules": ["arsine"], "series": [{"series": "dissociative adsorption, as the crystal changes (reaction: AsH₃(g) → AsH₂* + H*; face: (001)-c(4×4)β; cover of the other sites: none; at the two atoms of one dimer (bare As and bare As))", "what_changes": "the crystal", "here": "AlAs"}, {"series": "dissociative adsorption, as the face changes (reaction: AsH₃(g) → AsH₂* + H*; crystal: AlAs; cover of the other sites: none)", "what_changes": "the face", "here": "(001)-c(4×4)β, at the two atoms of one dimer (bare As and bare As)"}, {"series": "dissociative adsorption, as the reaction changes (crystal: AlAs; face: (001)-c(4×4)β; cover of the other sites: none; at the two atoms of one dimer (bare As and bare As))", "what_changes": "the reaction", "here": "AsH₃(g) → AsH₂* + H*"}], "method": {"slab": "The slab has 8 atomic layers, and was built at the bulk's r²SCAN+rVV10 lattice constants. Its lowest two layers are held, as is the underside's ending of H on three dangling bonds in four. The top's reconstruction and cover were chosen, and weren't tested against others. For this record DFT relaxed all but the 28 held atoms of the slab's 74 (Al₂₄As₃₈H₁₂), in a periodic cell of 11.33 by 11.33 Å at 90° (1.28 nm²) that is 27.5 Å high. Any DFT that went into making the slab beforehand, as for its lattice constants, was done in our DFT code, another plane-wave PAW code.", "dft": "Plane-wave PAW DFT in VASP 6.6.1, with a cutoff of 500 eV, a 2×2 mesh of k-points shifted from Γ by 0.5 and 0.5 of a step, Gaussian smearing of 0.02 eV and a dipole correction. Each gas is one molecule in a box, at the same cutoff. The PAW datasets are VASP's Al, As_d and H_GW, whose projectors are applied in real space on slabs. Structures were converged on r²SCAN+rVV10's own forces, to 0.03 eV/Å unless a doubt says otherwise, by our optimiser, in which a learned potential only chooses the next point. Each energy is then a single point from a fresh start, with its total moment held at a whole number. Where a closed shell on a slab had orbitals that polarise easily, or a narrow gap, a start with opposed moments was tried too, and a triplet if that won, if the gap was narrow or, in r²SCAN+rVV10, if one atom had filled and empty levels close together. A molecule with a small gap was tried at other total moments. Other methods began from r²SCAN+rVV10's moments, and on a slab kept an open shell's total. The lowest state is given, and that search can miss a lower one. The values in HSE06-D3(BJ), rev-vdW-DF2 and RPBE are such single points on r²SCAN+rVV10's structures, and not those methods' own minima or saddles. RPBE has no dispersion term, so can put a state that dispersion binds, as it does a large adsorbed molecule, far too high. Short launches in RPBE start each run, seed its spins, and print the charges of r²SCAN+rVV10's orbitals, which they then hold still. Their energies and forces, of which VASP can warn, aren't used.", "search": "Paths were searched with the potential PET-MAD (PET-MAD-S 1.6, learned from r²SCAN without spin), with D3(BJ) added. From 2 choices of reacting atoms it relaxed 109 poses with the bonds half made, tried to climb from 15 of them to saddles, and drove the bonds from 10 other starts, and found 15 paths, repeats included. 5 of the lowest paths were then tried in DFT. The record gives one that runs downhill from the gas if there is one, and otherwise the lowest, preferring those without side reactions. Each saddle has a negative curvature in DFT, and was followed down on both sides. A lower path, or another reaction altogether, may exist. Any barrier between the gas and the path's start wasn't searched for in DFT.", "zero_point_terms": "They are harmonic, from the vibrations of 10 atoms at and around the reacting bonds, with all the others held. Each is for r²SCAN+rVV10's own states, and needn't suit a method whose value is between others. DFT's are from central differences of 0.03 Å, which soften the turning of an X–H, so that a free H₂'s or HF's reads up to about 200i cm⁻¹. "}, "known_errors": ["This sort of step missed our check against measurements. Against 3 measured activation energies of hydrides' and HCl's sticking on Si(001) and Ge(001), with zero-point terms added and the lowest of our mechanisms for each, r²SCAN+rVV10 was off by 0.33 eV on average (98% of their mean size), and too low in each. On the same structures the error was 0.26 eV (77%) in HSE06-D3(BJ), 0.21 eV (62%) in rev-vdW-DF2, 0.19 eV (57%) in RPBE. An apparent activation energy of sticking is only a rough measure of the saddle's energy from the gas. These checks, and any counts of repeated searches, are from calculations in our DFT code, another code. On our DFT code's structures for 81 cases, VASP's barriers and energies differed from that code's by a mean 0.016 eV in r²SCAN+rVV10 (1.4% of their mean size), by 0.009 eV or less in HSE06-D3(BJ) and RPBE (under 1%), and by 0.031 eV in rev-vdW-DF2 (3%). In the 38 quickest of 64 cases that were repeated whole, r²SCAN+rVV10's values differed by a median 0.013 eV (1%). But three of those searches ended with another path or site, and had values up to fourfold, or 1.5 eV, apart.", "In 94 random steps of this kind, a second search with two to four times the tries found a path more than 0.1 eV lower, or one with no barrier, in 6, where barriers averaged 1.0 eV. Six slower ones hadn't ended, and neither search can find a mechanism that wasn't among its routes.", "In our DFT code, a finer k-mesh moved barriers and reaction energies by under 0.01 eV on average (under 1%), and by 0.17 eV at most.", "Energies are electronic ones, extrapolated to no smearing, with no zero-point, thermal or entropy terms and no spin–orbit coupling. They hold for this slab and coverage, and the slab's size wasn't varied for this case."], "doubts": ["Some of these results are doubtful; see the notes after them."], "reacting_bonds": {"site_and_mechanism": "AsH₂ goes to a surface As atom and H to the other", "bonds_to_form": ["As75–As6", "H76–As4"], "bonds_to_break": ["As75–H76"], "bonds_free_to_break_or_stay": ["As4–As6"]}, "outcome": "One saddle was found on the path.", "values": [{"quantity": "barrier", "definition": "The energy of the saddle less that of the adsorbed complex. The path itself starts 0.11 eV above the latter, and no barrier between those two was calculated.", "eV": {"r²SCAN+rVV10": 1.63, "HSE06-D3(BJ)": 1.73, "rev-vdW-DF2": 1.53, "RPBE": 1.57}, "agreement": "The slab's 3 methods with dispersion span 0.20 eV, or 12% of r²SCAN+rVV10's value.", "zero_point_term_to_add_eV": {"r²SCAN+rVV10": -0.06}}, {"quantity": "saddle's energy from the gas", "definition": "The energy of the saddle less that of the reactants apart. It's negative where the saddle lies below the gas's level.", "eV": {"r²SCAN+rVV10": 1.36, "HSE06-D3(BJ)": 1.3, "rev-vdW-DF2": 1.29, "RPBE": 1.73}, "agreement": "The slab's 3 methods with dispersion agree on the sign, and span 0.07 eV, or 5% of r²SCAN+rVV10's value. RPBE, without dispersion, has the same sign as r²SCAN+rVV10.", "zero_point_term_to_add_eV": {"r²SCAN+rVV10": -0.04}}, {"quantity": "reverse barrier", "definition": "The energy of the saddle less that of the path's end.", "eV": {"r²SCAN+rVV10": 0.46, "HSE06-D3(BJ)": 0.53, "rev-vdW-DF2": 0.38, "RPBE": 0.38}, "agreement": "The slab's 3 methods with dispersion span 0.15 eV, or 33% of r²SCAN+rVV10's value.", "zero_point_term_to_add_eV": {"r²SCAN+rVV10": -0.06}}, {"quantity": "largest rise", "definition": "Each method's own largest rise from one state to a later one, between the reactants and the products, among the states that it calculated. In r²SCAN+rVV10 it's from the adsorbed complex to the saddle.", "eV": {"r²SCAN+rVV10": 1.63, "HSE06-D3(BJ)": 1.73, "rev-vdW-DF2": 1.53, "RPBE": 1.73}, "agreement": "The slab's 3 methods with dispersion span 0.20 eV, or 12% of r²SCAN+rVV10's value.", "zero_point_term_to_add_eV": {"r²SCAN+rVV10": -0.06}}, {"quantity": "adsorption energy", "definition": "The energy of the adsorbed complex less that of the reactants apart. It's negative where the gas binds, before it reacts. Only places near the reacting sites were searched.", "eV": {"r²SCAN+rVV10": -0.27, "HSE06-D3(BJ)": -0.43, "rev-vdW-DF2": -0.24, "RPBE": 0.16}, "agreement": "The slab's 3 methods with dispersion agree on the sign, and span 0.19 eV, or 70% of r²SCAN+rVV10's value. RPBE, without dispersion, has the opposite sign to r²SCAN+rVV10.", "zero_point_term_to_add_eV": {"r²SCAN+rVV10": 0.03}}, {"quantity": "reaction energy", "definition": "The energy of the path's end less that of the reactants apart. It's negative where the step releases energy. The product is the minimum in which this path ends, and may not be the lowest.", "eV": {"r²SCAN+rVV10": 0.9}, "zero_point_term_to_add_eV": {"r²SCAN+rVV10": 0.03}}, {"quantity": "reaction energy to the lowest product found", "definition": "The same equation's energy, to the lowest product found, which DFT relaxed from a like state that this or another case had reached on the same face. This case's series take this value. Its route or site, before it relaxed: as in the same step on GaAs. In it As4 is bonded to H76, As11 and As10; As6 is bonded to As75, As12 and As14; As75 is bonded to H78, H77 and As6; H76 is bonded to As4.", "eV": {"r²SCAN+rVV10": -0.51, "HSE06-D3(BJ)": -0.72, "rev-vdW-DF2": -0.41, "RPBE": 0.09}, "agreement": "The slab's 3 methods with dispersion agree on the sign, and span 0.31 eV, or 61% of r²SCAN+rVV10's value. RPBE, without dispersion, has the opposite sign to r²SCAN+rVV10."}], "rate_constants": {"about": "log₁₀ of rates in s⁻¹ over one saddle at one site, by harmonic transition-state theory. Each takes its method's energies, and r²SCAN+rVV10's quantum vibrations of the atoms that the zero-point terms cover, with those under 50 cm⁻¹ raised to that. The spread is that of the methods with dispersion. It isn't the whole error, since tunnelling, other paths, anharmonic motion and the other atoms' entropy are left out. None is given where a barrier is too low for the theory, or from a molecule that the method binds by under 3kT. They haven't been checked against measurements, and aren't rates of growth or etching.", "tables": [{"of": "From the gas over the saddle. It's for a free site and an ideal gas at 1 Torr, and holds while adsorbed molecules mostly desorb again. None is given where they would mostly fill the site.", "rates": [{"celsius": 400, "log10_per_second": {"r²SCAN+rVV10": -7.0, "HSE06-D3(BJ)": -6.6, "rev-vdW-DF2": -6.5, "RPBE": -9.8}, "spread_in_decades": 0.5}, {"celsius": 550, "log10_per_second": {"r²SCAN+rVV10": -5.0, "HSE06-D3(BJ)": -4.7, "rev-vdW-DF2": -4.6, "RPBE": -7.3}, "spread_in_decades": 0.4}, {"celsius": 700, "log10_per_second": {"r²SCAN+rVV10": -3.6, "HSE06-D3(BJ)": -3.3, "rev-vdW-DF2": -3.3, "RPBE": -5.5}, "spread_in_decades": 0.3}]}, {"of": "From the adsorbed complex over the saddle. The molecule can desorb instead, so this doesn't rank gases by how readily they react.", "rates": [{"celsius": 400, "log10_per_second": {"r²SCAN+rVV10": 0.5, "HSE06-D3(BJ)": -0.2, "rev-vdW-DF2": 1.3, "RPBE": null}, "spread_in_decades": 1.5}, {"celsius": 550, "log10_per_second": {"r²SCAN+rVV10": 2.7, "HSE06-D3(BJ)": 2.1, "rev-vdW-DF2": 3.3, "RPBE": null}, "spread_in_decades": 1.2}, {"celsius": 700, "log10_per_second": {"r²SCAN+rVV10": null, "HSE06-D3(BJ)": 3.7, "rev-vdW-DF2": null, "RPBE": null}}]}, {"of": "Backwards from the path's end over the saddle.", "rates": [{"celsius": 400, "log10_per_second": {"r²SCAN+rVV10": 10.1, "HSE06-D3(BJ)": 9.6, "rev-vdW-DF2": 10.7, "RPBE": 10.7}, "spread_in_decades": 1.1}, {"celsius": 550, "log10_per_second": {"r²SCAN+rVV10": 10.7, "HSE06-D3(BJ)": 10.2, "rev-vdW-DF2": 11.2, "RPBE": 11.2}, "spread_in_decades": 1.0}, {"celsius": 700, "log10_per_second": {"r²SCAN+rVV10": 11.1, "HSE06-D3(BJ)": 10.7, "rev-vdW-DF2": 11.5, "RPBE": 11.5}, "spread_in_decades": 0.8}]}]}, "notes": ["HSE06-D3(BJ)'s exact exchange is on VASP's coarser grid (PRECFOCK = Fast). "], "states": {"about": "All of these are r²SCAN+rVV10's, unless a key names another method. An atom's number is its place in the cell, and a bonded neighbour is any atom within about 1.3 times the sum of the covalent radii, which at a saddle can be a mere contact. Energies count from the surface before the step, with any arriving gas far away. An imaginary wavenumber is from DFT's curvature along a direction that the optimiser's model gave, so its size is roughly a lower limit. Stiff vibrations are the harmonic ones above 1300 cm⁻¹, of the atoms around the reacting bonds alone. A slab's gap and edges are those of the whole thin slab at its k-points, surface states and underside included, so they aren't the material's own. Those points omit Γ, so they can overstate even the slab's gap, and serve only to compare states. Where a molecule has no bound empty level, its LUMO is a state of its box. The dipole is the whole cell's, and is positive where its positive end is on top. Bader's charges are left out where their basins were doubtful, and on a slab with covalent bonds between like atoms, where their signs can mislead. Hirshfeld's are on another scale, and are usually several times smaller. ", "in_order": [{"state": "the surface before the step", "is": "a minimum", "lengths_Å": {"As4–As6": 2.58}, "bonded_neighbours_Å": {"As4": "As10 2.50, As11 2.50, As6 2.58", "As6": "As14 2.50, As12 2.50, As4 2.58"}, "hirshfeld_charges_e": {"As4": 0.07, "As6": 0.07}, "gap_eV": {"r²SCAN+rVV10": 1.17, "HSE06-D3(BJ)": 1.63}, "band_edges_from_the_vacuum_eV": {"r²SCAN+rVV10": {"highest_filled": -5.33, "lowest_empty": -4.15}, "HSE06-D3(BJ)": {"highest_filled": -5.55, "lowest_empty": -3.92}}, "dipole_e_Å": -0.37}, {"state": "the arriving gas", "is": "a molecule of AsH₃", "lengths_Å": {"As75–H76": 1.52}, "stiff_vibrations_per_cm": [2180, 2200, 2201], "bonded_neighbours_Å": {"As75": "H78 1.52, H77 1.52, H76 1.52", "H76": "As75 1.52"}, "hirshfeld_charges_e": {"As75": 0.09, "H76": -0.03}, "homo_lumo_gap_eV": {"r²SCAN+rVV10": 6.74, "HSE06-D3(BJ)": 6.83}}, {"state": "the adsorbed complex", "is": "a minimum off the path, the lowest that was found with the gas whole, which may lie at another site", "energy_eV": -0.27, "lengths_Å": {"As75–H76": 1.52, "As75–As6": 3.62, "As75–As8": 3.62}, "stiff_vibrations_per_cm": [2158, 2179, 2186], "bonded_neighbours_Å": {"As6": "As14 2.50, As12 2.50, As4 2.57", "As8": "Al17 2.45, Al16 2.45, As2 2.46", "As75": "H78 1.52, H76 1.52, H77 1.52", "H76": "As75 1.52"}, "hirshfeld_charges_e": {"As6": 0.08, "As8": -0.15, "As75": 0.07, "H76": -0.04}, "gap_eV": {"r²SCAN+rVV10": 1.17, "HSE06-D3(BJ)": 1.63}, "dipole_e_Å": -0.34}, {"state": "the path's start", "is": "a minimum", "energy_eV": -0.16, "lengths_Å": {"As75–As6": 3.88, "H76–As4": 3.0, "As75–H76": 1.52, "As4–As6": 2.58}}, {"state": "the saddle", "is": "a saddle", "energy_eV": 1.36, "lengths_Å": {"As75–As6": 2.93, "H76–As4": 1.55, "As75–H76": 2.35, "As4–As6": 2.53}, "angles_deg": {"H76–As75–As6": 67, "As4–As6–As75": 76, "As75–H76–As4": 118, "As6–As4–H76": 90}, "imaginary_wavenumber_per_cm": 529, "stiff_vibrations_per_cm": [1908, 2119, 2143], "bonded_neighbours_Å": {"As4": "H76 1.55, As10 2.49, As6 2.53, As11 2.59", "As6": "As12 2.50, As4 2.53, As14 2.67, As75 2.93", "As75": "H77 1.53, H78 1.53, As6 2.93", "H76": "As4 1.55"}, "hirshfeld_charges_e": {"As4": 0.15, "As6": 0.12, "As75": -0.01, "H76": -0.01}, "gap_eV": {"r²SCAN+rVV10": 0.98, "HSE06-D3(BJ)": 1.3}, "dipole_e_Å": -0.36}, {"state": "the path's end", "is": "a minimum", "energy_eV": 0.9, "lengths_Å": {"As75–As6": 2.54, "H76–As4": 1.51, "As75–H76": 3.43, "As4–As6": 2.52}, "stiff_vibrations_per_cm": [2114, 2142, 2180], "bonded_neighbours_Å": {"As4": "H76 1.51, As10 2.47, As6 2.52, As11 2.52", "As6": "As12 2.51, As4 2.52, As75 2.54", "As75": "H78 1.52, H77 1.53, As6 2.54", "H76": "As4 1.51"}, "hirshfeld_charges_e": {"As4": 0.17, "As6": 0.12, "As75": 0.04, "H76": 0.01}, "gap_eV": {"r²SCAN+rVV10": 0.7, "HSE06-D3(BJ)": 1.13}, "dipole_e_Å": -0.14, "other_bonds_since_the_reactants": "As6–As14 parted"}]}, "structures": {"about": "Positions in Å of the reacting groups and the atoms that hold them, with the vacuum along +z. The slab is periodic in its plane, so two bonded atoms may be printed a cell apart. The minima and saddles are r²SCAN+rVV10's.", "the path's start": "As4 6.21 6.23 16.71; As6 8.03 8.06 16.71; As10 7.19 4.41 15.29; As11 4.41 7.19 15.27; As12 9.84 7.07 15.29; As14 7.07 9.84 15.26; As75 9.10 6.28 19.99; H76 8.23 5.71 18.87; H77 7.87 6.51 20.85; H78 9.29 4.88 20.57", "the saddle": "As4 6.32 6.27 16.52; As6 8.16 7.95 16.92; As10 7.28 4.31 15.32; As11 4.29 7.25 15.26; As12 9.89 7.01 15.37; As14 7.10 9.81 15.33; As75 8.45 6.07 19.14; H76 6.39 5.84 18.02; H77 7.35 6.91 19.80; H78 7.67 4.77 19.38", "the path's end": "As4 6.28 6.14 16.43; As6 8.18 7.59 17.23; As10 7.28 4.20 15.26; As11 4.37 7.29 15.24; As12 9.87 6.93 15.50; As14 7.15 9.89 15.42; As75 8.77 6.12 19.22; H76 5.71 5.64 17.74; H77 7.46 6.65 19.79; H78 8.10 4.83 18.77"}, "notes_on_the_results": {"doubts": ["By the path's end, As6–As14 parted too. The equation doesn't show that, and the energies include it."]}, "run_times": ["relaxations with the learned potential PET-MAD and D3(BJ) (74 atoms): 29 s on 8 vCPUs (AMD EPYC).", "search for the step's paths with the learned potential PET-MAD and D3(BJ) (78 atoms): 613 s on 16 vCPUs (Intel Xeon).", "r²SCAN+rVV10 relaxation in VASP, with the learned potential PET-MAD choosing the steps, 5 runs (74 to 78 atoms): 375 to 2,103 s each on 32 vCPUs (AMD EPYC, Intel Xeon).", "r²SCAN+rVV10 single point in VASP, after a rough start in RPBE, 8 runs (74 to 78 atoms): 1,157 to 1,974 s each on 32 vCPUs (AMD EPYC, Intel Xeon).", "r²SCAN+rVV10 relaxation of a molecule in VASP, with the learned potential PET-MAD choosing the steps (4 atoms): 108 s on 8 vCPUs (AMD EPYC).", "r²SCAN+rVV10 single point of a molecule in VASP, after a rough start in RPBE (4 atoms): 115 s on 8 vCPUs (AMD EPYC).", "r²SCAN+rVV10 search for saddles and their ends in VASP, with the learned potential PET-MAD choosing the steps (78 atoms): 11,995 s on 32 vCPUs (Intel Xeon).", "rev-vdW-DF2 single point in VASP, after a rough start in RPBE, 5 runs (74 to 78 atoms): 653 to 740 s each on 32 vCPUs (AMD EPYC, Intel Xeon).", "RPBE single point in VASP, after a rough start in RPBE, 5 runs (74 to 78 atoms): 619 to 1,029 s each on 32 vCPUs (AMD EPYC, Intel Xeon).", "HSE06-D3(BJ) single point in VASP, after a rough start in RPBE, 5 runs (74 to 78 atoms): 8,149 to 19,074 s each on 32 vCPUs (AMD EPYC, Intel Xeon).", "rev-vdW-DF2 single point of a molecule in VASP, after a rough start in RPBE (4 atoms): 38 s on 8 vCPUs (Intel Xeon).", "RPBE single point of a molecule in VASP, after a rough start in RPBE (4 atoms): 15 s on 8 vCPUs (Intel Xeon).", "HSE06-D3(BJ) single point of a molecule in VASP, after a rough start in RPBE (4 atoms): 21 s on 8 vCPUs (Intel Xeon).", "r²SCAN+rVV10 force constants by finite differences in VASP, 4 runs (74 to 78 atoms): 6,168 to 9,311 s each on 32 vCPUs (AMD EPYC).", "r²SCAN+rVV10 force constants by finite differences in VASP (4 atoms): 520 s on 8 vCPUs (Intel Xeon)."]}